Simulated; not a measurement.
{"series": "Impurities in place of the oxide's cation in the middle of the oxide, in a stack of monoclinic ZrO₂(010) between TiN(001) electrodes with 5.5 more O per nm², by the element", "what_changes": "the element", "about": "These values are gathered from the members' own records, and the series may have further members that aren't given here. A pair of members is compared in the methods that have both. The methods disagree on it if two put it in opposite orders, each by more than any stated margin, and it's otherwise too close to tell if one is within that margin. Signs are counted likewise. A percentage is null where the mean size is within the margin. Agreement between methods doesn't show that they're right.", "quantities": [{"quantity": "the formation energy at the electrode's Fermi level, with atoms from their elements, in eV", "methods_and_checks": ["Plane-wave PAW DFT, with waves that fade out about a cutoff of 510 eV and end at 561, a shifted 2×2×1 k-mesh and 0.2 eV of Gaussian smearing, extrapolated to none. The meta-GGA r²SCAN relaxed all the atoms, and so did the screened hybrid HSE06 for a defect that was put over 3.5 Å into the oxide. The other values, with the meta-GGA LAK's and the GGA PBEsol's, are single points on r²SCAN's structures. Each functional's last run had a search for lower electronic states, and a free spin unless a note says otherwise. A hybrid gives the oxide the widest gap of these, and is the least suited to the metal. Against 10 measured barriers for electrons, in stacks with stoichiometric interfaces, HSE06 was 1.34 eV off on average (42% of their size), mostly too low. That failed our check, as it did no better between like cases than predicting no change. Against 8 measured barriers for electrons, in stacks with oxidised interfaces, HSE06 was 0.80 eV off on average (25% of their size), mostly too low. That failed our check, as it did no better between like cases than predicting no change. A defect's shift of the barrier had the measured sign in 9 of 9 cases in HSE06, as a median over sites, though 7 of those medians were under 0.1 eV. No formation energy or size of a shift was checked. The cell is neutral, so any charge on the defect comes from the electrodes, whose Fermi level sets it. Every value is for this cell's 9.2 × 10¹³ defects per cm², with no correction to a lone defect. Inside the oxide that density favours smaller charges, lowers a positive defect's levels and raises a negative one's. No value has vibrations or temperature. The site lies 10.7 Å from the electrode's outer plane at interface 1, in the monoclinic ZrO₂, where Zr202 had seven O."], "members": [{"member": "Al", "note": "Its charge state is −1 in HSE06, LAK and r²SCAN.", "HSE06": 2.79, "LAK": 2.6, "r²SCAN": 2.76}, {"member": "La", "note": "Its charge state is −1 in HSE06, LAK and r²SCAN.", "HSE06": 1.36, "LAK": 1.85, "r²SCAN": 1.58}, {"member": "Ti", "note": "Its charge state is 0 in HSE06, LAK and r²SCAN.", "HSE06": 1.72, "LAK": 1.47, "r²SCAN": 1.68}], "agreement": {"margin": 0.05, "all methods": {"on_each_member's_sign": {"agree": 3, "disagree": 0}, "on_each_pair's_order": {"agree": 2, "disagree": 1}}, "LAK against HSE06": {"on_each_member's_sign": {"agree": 3, "disagree": 0}, "on_each_pair's_order": {"agree": 2, "disagree": 1}, "mean_difference": 0.0167, "mean_absolute_difference_as_percent_of_the_mean_size": 15.8, "mean_absolute_difference_in_changes_between_members_as_percent_of_their_mean_size": 51.7}, "r²SCAN against HSE06": {"on_each_member's_sign": {"agree": 3, "disagree": 0}, "on_each_pair's_order": {"agree": 3, "disagree": 0}, "mean_difference": 0.05, "mean_absolute_difference_as_percent_of_the_mean_size": 4.9, "mean_absolute_difference_in_changes_between_members_as_percent_of_their_mean_size": 18.2}}}]}